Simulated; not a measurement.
{"property": "how strain changes a hop's barrier", "host": "zinc-blende ZnTe", "formula": "ZnTe", "defect": "Be on a site of Zn paired with a vacancy of Zn", "symbol": "Be_Zn–v_Zn", "method": "Plane-wave PAW DFT, in a supercell of 256 sites with one k-point away from Γ, Gaussian smearing of 0.01 eV and no symmetry, at 0 K and without vibrations, dispersion or spin–orbit coupling. The starts are the lowest form and the highest saddle of the lowest path for long-range travel that a search with elastic bands had found in r²SCAN, without strain and with an older build. That path keeps the vacancy within 6.0 Å of the guest. r²SCAN relaxed the atoms to 0.005 eV/Å without strain, and to 0.01 at each strain of the series. The saddle, to twice those forces, came from a minimum-mode search that tested its curvature and order once but not its ends, and was mostly followed by relaxations across that mode and our own Newton steps along it. HSE06 and PBEsol each moved the atoms again, without strain. Each method has its own lattice and elastic constants, and its cutoff's middle is 450 eV in r²SCAN, 390 eV in HSE06 and 390 eV in PBEsol. Each relaxed cell was searched for lower electronic states. A strained one starts from the unstrained structure and magnetic order, so another form may come lower under strain. Dipoles come from the stress less the perfect supercell's, averaged over the defect's own symmetry. Charged formation energies have Kumagai and Oba's correction, with r²SCAN's static permittivity and its slope in the strain. Their dipoles take the band edge's own slope, in place of the program's estimated offset. A barrier is a plain difference of energies.", "known_error": "This kind missed its check against measurements. The main methods missed five measured migration volumes, all small, by 93% of their mean size on average. Only one was in a host with a gap, germanium, where r²SCAN has the right sign but over twice the size. No saddle's anisotropy was checked. A migration volume can depend on the supercell's size, mostly in oxides and Ge. In r²SCAN a larger supercell changed 13 of 77 migration volumes by over 10% and 0.5 Å³, with a median of 19% among those. Ten of them were among the 32 in oxides, and two among the five in Ge.", "definitions": "Strain and stress are positive in tension. The conventional cell's a lies along x and its b in the plane of x and y, and tensors are listed as xx, yy, zz, yz, xz and xy. The elastic dipole is minus the formation energy's slope in the strain, with the atoms' chemical potentials fixed. The relaxation volume is that energy's slope in the pressure, where 1 Å³ is 6.24 meV/GPa. It's the crystal's change of volume at a fixed number of sites. An atom's listed neighbours are only its nearest, and may leave out bonds that are over about a tenth longer. So these volumes and the series leave out the new site that a vacancy's atom may take elsewhere, which its formation volume and enthalpy would include. A charged defect's values depend on where its electrons go, and have the Fermi level tied to the valence band's top unless they name the conduction band. Where a strain splits either edge, dipoles and slopes take its mean. The barrier is the saddle's energy over the lowest form's, which needn't lie beside it, and leaves out the defect's formation. The migration dipole is the saddle's less the mean over the lowest form's orientations, and a positive migration volume means that pressure raises the barrier. Under biaxial strain the crystal is a film on the named plane with a free face, and under uniaxial stress a bar along the named direction with free sides, both by linear elasticity. Slopes are for the printed orientation under each equivalent plane or direction. The series takes at each sign the one that lowers the energy most, as if the defect could turn, and does so for the form and the saddle separately, so it gives the easiest copy of this hop, which needn't be enough for long-range travel. The barrier's slopes hold only while a strain splits the lowest form's orientations by less than kT.", "notes": ["This charge needn't be the stable one at a given Fermi level."], "host_crystal": {"space_group": "F-43m", "a_b_c_Å": {"r²SCAN": [6.114, 6.114, 6.114], "HSE06": [6.146, 6.146, 6.146], "PBEsol": [6.066, 6.066, 6.066]}, "volume_per_atom_Å3": {"r²SCAN": 28.57, "HSE06": 29.02, "PBEsol": 27.9}, "bulk_modulus_GPa": {"r²SCAN": 50, "HSE06": 48, "PBEsol": 50}, "elastic_constants_in_r²SCAN_GPa": {"C11": 72, "C12": 39, "C44": 34}, "band_gap_eV": {"r²SCAN": 1.8, "HSE06": 2.16, "PBEsol": 1.24}, "gap_under_pressure_meV_per_GPa": {"r²SCAN": 101.0, "HSE06": 109.3, "PBEsol": 94.1}}, "lowest_form": {"charge": -2, "net_spin_μB": 0, "structure_in_r²SCAN": {"point_group_within_0.04_Å": "m", "in_words": "One Be has 4 Te at 2.42 to 2.53 Å, and lies on a site of Zn, which in the perfect crystal has 4 neighbours at a mean 2.65 Å. A site of Zn, which in the perfect crystal has 4 neighbours at a mean 2.65 Å, is empty, with 4 Te at 2.47 to 2.60 Å from its middle.", "nearest_atoms_Å": ["Be -1.52 -1.52 -0.04", "Te -0.06 -0.06 -1.31", "Te 2.94 2.94 -1.39", "Te 2.95 0.09 1.46", "Te 0.09 2.95 1.46", "Te -3.00 -3.00 -1.41", "Te -0.09 -2.96 1.47", "Te -2.96 -0.09 1.47"]}, "Bader_charges_and_volumes_in_r²SCAN": "Be +1.55 e and 3.2 Å³; the perfect host's Te -0.61 e and 40.1 Å³; the perfect host's Zn +0.61 e and 17.0 Å³", "elastic_dipole_eV": {"r²SCAN": [-8.9, -8.9, -9.4, 0.1, 0.1, 0.2], "HSE06": [-8.9, -8.9, -9.5, 0.1, 0.1, 0.3], "PBEsol": [-10.5, -10.5, -10.9, 0.1, 0.1, 0.2]}, "relaxation_volume_Å3": {"r²SCAN": -29.1, "HSE06": -30.7, "PBEsol": -33.8}, "relaxation_volume_with_the_Fermi_level_at_the_conduction_band_Å3": {"r²SCAN": -61.5, "HSE06": -65.7, "PBEsol": -64.0}}, "saddle": {"charge": -2, "net_spin_μB": 0, "structure_in_r²SCAN": {"point_group_within_0.04_Å": "1", "in_words": "One Be lies between the sites, with 2 Te at 2.30 to 2.41 Å and 1 Te at 2.75 Å. A site of Zn, which in the perfect crystal has 4 neighbours at a mean 2.65 Å, is empty, with 2 Te at 2.45 to 2.46 Å, 1 Te at 2.65 Å and 1 Te at 2.90 Å from its middle. A site of Zn, which in the perfect crystal has 4 neighbours at a mean 2.65 Å, is empty, with 4 Te at 2.48 to 2.51 Å from its middle.", "nearest_atoms_Å": ["Be 0.24 -0.54 0.32", "Te 0.09 0.41 -1.77", "Te -0.03 -2.70 1.36", "Te -3.04 -2.67 -1.59", "Te -2.98 0.21 1.29", "Te 2.85 3.23 -1.58", "Te 2.69 0.21 1.29", "Te -0.05 3.23 1.30"]}, "Bader_charges_and_volumes_in_r²SCAN": "Be +1.56 e and 4.1 Å³", "elastic_dipole_eV": {"r²SCAN": [-8.2, -6.8, -5.5, 1.4, -0.9, -1.3], "HSE06": [-8.2, -6.9, -5.5, 1.4, -0.9, -1.2], "PBEsol": [-10.0, -10.0, -7.5, 1.0, -1.0, -1.6]}, "relaxation_volume_Å3": {"r²SCAN": -22.0, "HSE06": -23.1, "PBEsol": -29.2}, "relaxation_volume_with_the_Fermi_level_at_the_conduction_band_Å3": {"r²SCAN": -54.3, "HSE06": -58.2, "PBEsol": -59.3}}, "hop": {"largest_moves_between_its_ends": "Be by (3.0, 3.0, 0.0) Å", "barrier_eV": {"r²SCAN": 1.59, "HSE06": 1.64, "PBEsol": 1.59}, "migration_dipole_eV": {"r²SCAN": [0.9, 2.2, 3.6, 1.4, -0.9, -1.3], "HSE06": [0.9, 2.2, 3.6, 1.4, -0.9, -1.2], "PBEsol": [0.6, 0.6, 3.1, 1.0, -1.0, -1.6]}, "migration_volume_Å3": {"r²SCAN": 7.2, "HSE06": 7.6, "PBEsol": 4.7}, "slopes_of_the_barrier": {"meV_per_%_of_biaxial_strain": {"(0 0 1)": {"r²SCAN": 8, "HSE06": 7, "PBEsol": 22}, "(0 1 0)": {"r²SCAN": -20, "HSE06": -21, "PBEsol": -30}, "(1 0 0)": {"r²SCAN": -48, "HSE06": -49, "PBEsol": -30}}, "meV_per_%_of_strain_under_uniaxial_stress": {"[1 1 0]": {"r²SCAN": 17, "HSE06": 16, "PBEsol": 28}, "[1 -1 0], [0 1 -1]": {"r²SCAN": -10, "HSE06": -9, "PBEsol": -6}, "[1 0 -1]": {"r²SCAN": -20, "HSE06": -20, "PBEsol": -25}, "[0 1 1]": {"r²SCAN": -39, "HSE06": -38, "PBEsol": -25}, "[1 0 1]": {"r²SCAN": -1, "HSE06": -1, "PBEsol": -5}}}, "classical_rates_with_an_assumed_prefactor_of_1e13_per_s": {"at_400_°C": {"log10_of_hops_per_s": {"r²SCAN": 1.1, "HSE06": 0.7, "PBEsol": 1.1}, "factor_at_1_GPa_of_pressure": {"r²SCAN": 0.46, "HSE06": 0.44, "PBEsol": 0.61}, "range_of_the_methods_in_decades": 0.4}}}, "agreement_of_the_methods": "Each of the defect's volumes and slopes has 3 methods. Of the 12 that aren't close to zero, they agree on every sign, and their range is a median 34% of the largest size.", "series_in_r²SCAN": {"hydrostatic_pressure": {"volume_change_%": [-1.5, 0.0, 1.5], "pressure_GPa": [0.77, 0.0, -0.72], "lowest_form": {"mean_distance_from_Be_to_its_4_nearest_Te_Å": [2.483, 2.496, 2.509], "mean_distance_from_an_empty_site_of_Zn_to_its_neighbours_Å": [2.465, 2.501, 2.537]}, "saddle": {"mean_distance_from_Be_to_its_2_nearest_Te_Å": [2.358, 2.357, 2.356], "mean_distance_from_an_empty_site_of_Zn_to_its_neighbours_Å": [2.525, 2.556, 2.587]}, "barrier_eV": [1.619, 1.588, 1.553]}, "biaxial_strain_on_(0 0 1)_unless_another_is_named": {"strain_%": [-2.0, -1.0, 0.0, 1.0, 2.0], "stress_GPa": [-1.47, -0.71, 0.0, 0.66, 1.27], "volume_change_per_unit_strain": 0.91, "lowest_form": {"plane": ["(0 1 0)", "(0 1 0)", null, "(0 0 1)", "(0 0 1)"], "mean_distance_from_Be_to_its_4_nearest_Te_Å": [2.479, 2.487, 2.496, 2.503, 2.51], "mean_distance_from_an_empty_site_of_Zn_to_its_neighbours_Å": [2.458, 2.479, 2.501, 2.527, 2.552]}, "saddle": {"plane": ["(0 0 1)", "(0 0 1)", null, "(1 0 0)", "(1 0 0)"], "mean_distance_from_Be_to_its_2_nearest_Te_Å": [2.381, 2.37, 2.357, 2.376, 2.395], "mean_distance_from_an_empty_site_of_Zn_to_its_neighbours_Å": [2.516, 2.535, 2.556, 2.572, 2.592]}, "barrier_eV": [1.56, 1.578, 1.588, 1.542, 1.49]}, "uniaxial_stress_along_[1 1 0]_unless_another_is_named": {"strain_%": [-1.0, 0.0, 1.0], "stress_GPa": [-0.69, 0.0, 0.66], "volume_change_per_unit_strain": 0.45, "lowest_form": {"direction": ["[1 0 -1]", null, "[1 1 0]"], "mean_distance_from_Be_to_its_4_nearest_Te_Å": [2.492, 2.496, 2.499], "mean_distance_from_an_empty_site_of_Zn_to_its_neighbours_Å": [2.49, 2.501, 2.515]}, "saddle": {"direction": ["[1 1 0]", null, "[0 1 1]"], "mean_distance_from_Be_to_its_2_nearest_Te_Å": [2.362, 2.357, 2.363], "mean_distance_from_an_empty_site_of_Zn_to_its_neighbours_Å": [2.545, 2.556, 2.566]}, "barrier_eV": [1.571, 1.588, 1.553]}}, "run_times": ["r²SCAN relaxation and search for lower states of the perfect supercell, in the DFT code (256 atoms): 494 s on 32 vCPUs (AMD EPYC).", "r²SCAN relaxation and search for lower states, in the DFT code (255 atoms): 824 s on 32 vCPUs (AMD EPYC 9755).", "r²SCAN relaxations and searches for lower states under strain of the perfect supercell, in the DFT code, 7 runs (256 atoms): 1,006 to 2,238 s each on 32 vCPUs (AMD EPYC 9755, Intel Xeon 6975P-C).", "r²SCAN relaxations and searches for lower states under strain, in the DFT code (255 atoms): 4,743 s on 32 vCPUs (Intel Xeon 6975P-C).", "r²SCAN saddle search and search for lower states, in the DFT code (255 atoms): 3,215 s on 32 vCPUs (AMD EPYC 9755).", "r²SCAN saddle searches and searches for lower states under strain, in the DFT code (255 atoms): 6,788 s on 32 vCPUs (AMD EPYC 9755).", "HSE06 relaxation and search for lower states of the perfect supercell, in the DFT code (256 atoms): 110 s on one H100.", "HSE06 relaxation and search for lower states, in the DFT code (255 atoms): 129 s on one H100.", "HSE06 saddle search and search for lower states, in the DFT code (255 atoms): 120 s on one H100.", "PBEsol relaxation and search for lower states of the perfect supercell, in the DFT code (256 atoms): 418 s on 32 vCPUs (AMD EPYC 9755).", "PBEsol relaxation and search for lower states, in the DFT code (255 atoms): 442 s on 32 vCPUs (Intel Xeon 6975P-C).", "PBEsol saddle search and search for lower states, in the DFT code (255 atoms): 2,960 s on 32 vCPUs (AMD EPYC 9755)."]}